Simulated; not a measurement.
{"case": "S in place of Ge at the interface of NiGe(212) on Ge(001)", "method": "The results below are calculated by density functional theory, and not measured. Each follows the name of its functional. The learned potential PET-MAD relaxed 280 starting structures. From its lowest and displacements of the best, r²SCAN in our DFT code (PAW, 500 eV, Gaussian smearing of 0.1 eV) relaxed 33 to 0.02 eV/Å on a shifted 3×3 k-mesh, and gave the listed sites' values on 6×5. The slab has a dipole correction. Its two ends are held, at the distance that PET-MAD's relaxation or else the clean cell gave, unless r²SCAN's stress across it was over 0.3 GPa and so reset that. HSE06, also in our DFT code, ran on the whole cell at r²SCAN's structures. Its value is its difference from r²SCAN on 2×2, added to r²SCAN's. Taking that on 2×2 with another shift instead moves the energies and shifts that are given by up to 0.03 eV. For 4 of HSE06's sites our DFT code warned that a state with a gap or unpaired electrons might lie lower, which wasn't pursued. Band edges are the bulk crystal's in the same functional, placed in the cell by the potential at its atoms. For the lower density, only each region's lowest site, and any undistorted rival of a distorted one, were relaxed again by r²SCAN in a wider cell, with spin where they had it and values on 2×4. The meshes leave a change of under about 0.03 eV between the densities unresolved. A site has spin only where a moment is given. Nothing has spin–orbit coupling.", "check_against_measurements": "This method failed its check against measurements: r²SCAN missed 14 segregation and partition energies at silicides and germanides by 0.46 eV (root mean square), against 0.28 eV for guessing zero, though nearly all of those rest on one study each and about half weren't at equilibrium. Its shifts at the lowest site missed 22 measured changes in the effective barrier, mostly at unknown densities of dopant, by 0.26 eV, against 0.29 eV for guessing no change, and had the right sign for only 11 of the 15 that were 0.1 eV or more. No measurement tested the segregation energy from the semiconductor's interior, which site is lowest, the barriers themselves, or any value in HSE06 or at the lower density.", "numerical_checks": "In 24 cases at contacts, r²SCAN single points in VASP came within 0.08 eV of our DFT code's for one segregation energy each and any shift, and a finer k-mesh moved those by up to 0.04 eV. A longer search found no lower site for that energy but for a form of Se in Si that only a dense sheet can take. A slab thinner by a fifth moved four dopants' energies at one contact by up to 0.07 eV from the semiconductor's interior and 0.13 eV from the metal's.", "limits": "This is one ordered interface at 0 K, with one dopant atom in each cell. It has no steps, dislocations, vacancies, clusters or second phases, which can dominate a real sample, and nothing tests whether so much of the dopant would dissolve.", "interface": "Calculated figures here are r²SCAN's, unless another method is named. NiGe (MnP type, space group Pnma, with a = 5.31, b = 3.45 and c = 5.80 Å before straining) is laid with its (212) face on Ge(001), and its [−1 0 1] direction along the semiconductor's [1 −1 0]. The semiconductor has r²SCAN's own lattice, and the contact is strained to fit it, by +2.1% along that direction and +1.1% across it, with a shear strain of 2.2%. That leaves it under a mean tension of 3.5 GPa, which a relaxed film lacks. That stress lowers a dopant's energy inside the contact by about 0.11 eV for each 5 Å³ that it adds, and does the opposite for one that shrinks the crystal. This orientation was picked because it fits a small cell, and needn't be the one in which a real film grows. The Ge ends in a plane of 3 Ge (a whole one has 4), with 1 bond between those atoms. The next plane has 1 Ni, and the one over it 4 Ni and 4 Ge. At the interface, 1 Ni lies off the contact's own sites, and is counted with it. The bonds from the semiconductor to the contact, up to 1.2 times the sum of the covalent radii, are 10 Ge–Ni of 2.33 to 2.55 Å and 3 Ge–Ge of 2.63 to 2.83 Å. The slab has 30 Å of the semiconductor under 17 Å of the contact. The contact's far face is held on the strained crystal's sites, and is bare. Hydrogen closes every bond of the semiconductor's far face. The learned potential PET-MAD searched over where each crystal ends and how the two lie, with single atoms of Ni and Ge added or removed, and r²SCAN relaxed 10 of its lowest structures. The lowest of those was taken. Short anneals with that potential then found no lower arrangement of the same atoms. The search may have missed a lower structure, and kept only abrupt ones, so any mixing or further reaction of the two crystals is left out. The structure wasn't compared with a measured one.", "definitions": "The segregation energy is that of the cell with S on the lowest site found at the interface, less that with it on the lowest found in one side's interior, both in place of Ge. It is negative where the dopant prefers the interface, which reaches from about 3.6 Å under the boundary to 3.9 Å over it. The boundary is the height at which Ge, below, meets NiGe. The energies in sites count from that lowest site at the interface. Every cell is neutral and has one dopant, so in an interior too the dopants form a sheet. Its carriers can pass to the other side, 1 to 2 nm away, so that reference isn't a bulk crystal's at a set Fermi level. The shift is the doped cell's barrier for electrons less the clean cell's, from the electrostatic potential at the deep atoms of each side, so that it includes any band bending in the first 1 to 2 nm. The barrier for holes changes by as much the other way. A barrier lies between the Fermi level and a band edge of bulk Ge, and is negative where the Fermi level is in that band. S was also tried in place of Ni or as an interstitial, with DFT only where the potential put that near the lowest. Sites that replace different atoms are compared at the chemical potentials that the crystals Ge and NiGe set.", "warnings": ["HSE06 had a coarse k-mesh here, on which other contacts' shifts were up to about 0.1 eV off.", "In r²SCAN the fit leaves NiGe under a mean tension of 3.5 GPa, which can move a misfitting dopant's energy there by tenths of an eV from a relaxed film's.", "Some of these results are doubtful; see the notes after them."], "dopant_density_in_1e14_per_cm2": 1.55, "segregation_energy_eV": {"from the interior of Ge": {"r2SCAN": -1.73, "HSE06": -1.78}, "from the interior of NiGe": {"r2SCAN": -0.43, "HSE06": -0.6}}, "electron_barrier_shift_eV": {"r2SCAN": -0.19, "HSE06": -0.25}, "lowest_site_at_the_interface": {"relaxed_in": "r2SCAN", "place": "the first atomic layer of Ge", "sort": "in place of Ge", "height_over_the_boundary_A": 0.2, "neighbours": "2 Ni at 2.23 to 2.35 Å and 2 Ge at 2.50 to 2.51 Å", "replaces_atom": 91}, "partition_energy_eV": {"inside NiGe less inside Ge": {"r2SCAN": -1.3, "HSE06": -1.18}}, "barriers_eV": {"r2SCAN": {"clean": {"for electrons": 0.35, "for holes": 0.01}, "doped": {"for electrons": 0.16, "for holes": 0.2}}, "HSE06": {"clean": {"for electrons": 0.61, "for holes": 0.13}, "doped": {"for electrons": 0.36, "for holes": 0.38}}}, "at_a_lower_density_in_r2SCAN": {"dopant_density_in_1e14_per_cm2": 0.78, "segregation_energy_eV": {"from the interior of Ge": -1.8, "from the interior of NiGe": -0.45}, "electron_barrier_shift_eV": -0.1, "neighbours_at_the_interface": "2 Ni at 2.23 to 2.35 Å and 2 Ge at 2.52 to 2.53 Å"}, "sites": [{"relaxed_in": "r2SCAN", "place": "the interior of Ge", "sort": "in place of Ge", "height_over_the_boundary_A": -15.4, "neighbours": "4 Ge at 2.38 to 2.77 Å", "replaces_atom": 40, "counts_as_the_interface": false, "energy_eV": {"r2SCAN": 1.73, "HSE06": 1.78}, "raises_the_upper_ends_levels_against_the_lowers_by_eV": {"r2SCAN": 0.41}}, {"relaxed_in": "r2SCAN", "place": "the interior of Ge", "sort": "as an interstitial", "height_over_the_boundary_A": -15.0, "neighbours": "2 Ge at 2.19 Å", "largest_move_of_another_atom_A": 0.6, "counts_as_the_interface": false, "energy_eV": {"r2SCAN": 1.84}}, {"relaxed_in": "r2SCAN", "place": "the seventh atomic layer of Ge", "sort": "in place of Ge", "height_over_the_boundary_A": -8.7, "neighbours": "4 Ge at 2.45 to 2.66 Å", "replaces_atom": 65, "counts_as_the_interface": false, "energy_eV": {"r2SCAN": 1.62}, "raises_the_upper_ends_levels_against_the_lowers_by_eV": {"r2SCAN": 0.57}}, {"relaxed_in": "r2SCAN", "place": "the third atomic layer of Ge", "sort": "in place of Ge", "height_over_the_boundary_A": -3.1, "neighbours": "3 Ge at 2.39 to 2.44 Å", "replaces_atom": 79, "counts_as_the_interface": true, "energy_eV": {"r2SCAN": 0.63, "HSE06": 0.57}, "electron_barrier_shift_eV": {"r2SCAN": -0.43, "HSE06": -0.52}}, {"relaxed_in": "r2SCAN", "place": "the first atomic layer of Ge", "sort": "in place of Ge", "height_over_the_boundary_A": -0.3, "neighbours": "2 Ni at 2.28 to 2.33 Å and 3 Ge at 2.48 to 2.64 Å", "replaces_atom": 95, "counts_as_the_interface": true, "energy_eV": {"r2SCAN": 0.01, "HSE06": 0.06}, "electron_barrier_shift_eV": {"r2SCAN": -0.19, "HSE06": -0.25}}, {"relaxed_in": "r2SCAN", "place": "the first atomic layer of Ge", "sort": "in place of Ge", "height_over_the_boundary_A": 0.2, "neighbours": "2 Ni at 2.23 to 2.35 Å and 2 Ge at 2.50 to 2.51 Å", "replaces_atom": 91, "counts_as_the_interface": true, "energy_eV": {"r2SCAN": 0.0, "HSE06": 0.0}, "electron_barrier_shift_eV": {"r2SCAN": -0.19, "HSE06": -0.25}}, {"relaxed_in": "r2SCAN", "place": "the second atomic layer of NiGe", "sort": "in place of Ge", "height_over_the_boundary_A": 1.1, "neighbours": "4 Ni at 2.20 to 2.29 Å", "replaces_atom": 102, "counts_as_the_interface": true, "energy_eV": {"r2SCAN": 0.17}, "electron_barrier_shift_eV": {"r2SCAN": 0.0}}, {"relaxed_in": "r2SCAN", "place": "the second atomic layer of NiGe", "sort": "in place of Ge", "height_over_the_boundary_A": 1.3, "neighbours": "6 Ni at 2.19 to 2.49 Å", "replaces_atom": 103, "counts_as_the_interface": true, "energy_eV": {"r2SCAN": 0.05}, "electron_barrier_shift_eV": {"r2SCAN": 0.0}}, {"relaxed_in": "r2SCAN", "place": "the interior of NiGe", "sort": "in place of Ge", "height_over_the_boundary_A": 8.1, "neighbours": "6 Ni at 2.20 to 2.55 Å", "replaces_atom": 136, "counts_as_the_interface": false, "energy_eV": {"r2SCAN": 0.48}}, {"relaxed_in": "r2SCAN", "place": "the interior of NiGe", "sort": "in place of Ge", "height_over_the_boundary_A": 8.7, "neighbours": "5 Ni at 2.20 to 2.37 Å", "replaces_atom": 133, "counts_as_the_interface": false, "energy_eV": {"r2SCAN": 0.43, "HSE06": 0.6}}], "change_in_an_electrons_potential_energy": {"about": "In r²SCAN, with the dopant on that lowest site: the median over the other atoms in slices of 4 Å, against the deep atoms of Ge.", "height_over_the_boundary_A": [-29, -26, -22, -19, -14, -10, -6, -2, 2, 6, 10, 14, 17], "eV": [0.0, 0.0, 0.0, 0.0, 0.0, 0.0, -0.01, -0.02, 0.13, 0.18, 0.19, 0.19, 0.2]}, "structures": {"about": "Cartesian positions in Å, both relaxed in r²SCAN. The doped one has the lowest site at the interface, and began from PET-MAD's relaxed structure. Atoms count from 1.", "cell": [[-8.0261, 0.0, 0.0], [-4.013, -8.0261, 0.0], [0.0, 0.0, 61.3178]], "boundary_z": 37.63, "held_atoms": [1, 2, 8, 9, 15, 16, 22, 23, 29, 30, 31, 32, 33, 34, 35, 36, 161, 164, 165, 169, 170, 171, 172, 173, 174, 175, 176], "clean": ["Ge -8.327 -8.018 7.884", "Ge -7.975 -6.011 9.213", "Ge -1.960 -1.998 10.627", "Ge -6.022 -8.018 12.041", "Ge -8.028 -4.005 13.458", "Ge -8.022 -1.999 14.876", "Ge -6.016 -6.011 16.294", "Ge -4.314 -8.018 7.884", "Ge -3.962 -6.011 9.213", "Ge -5.973 -1.998 10.627", "Ge -10.035 -8.018 12.041", "Ge -4.015 -4.005 13.458", "Ge -4.009 -1.999 14.876", "Ge -10.029 -6.011 16.294", "Ge -4.315 -4.005 7.884", "Ge -3.962 -1.998 9.213", "Ge -9.986 -6.011 10.627", "Ge -2.009 -4.005 12.041", "Ge -8.028 -8.018 13.458", "Ge -8.022 -6.012 14.875", "Ge -2.003 -1.999 16.295", "Ge -8.328 -4.005 7.884", "Ge -7.975 -1.998 9.213", "Ge -5.973 -6.011 10.627", "Ge -6.022 -4.005 12.041", "Ge -4.015 -8.018 13.458", "Ge -4.009 -6.012 14.875", "Ge -6.016 -1.999 16.295", "H -9.834 -8.018 7.622", "H -7.677 -8.018 6.501", "H -11.690 -8.018 6.501", "H -5.821 -8.017 7.622", "H -5.822 -4.005 7.623", "H -3.665 -4.005 6.501", "H -9.835 -4.005 7.624", "H -7.679 -4.005 6.500", "Ge -6.015 -4.005 17.713", "Ge -4.008 -8.018 19.131", "Ge -4.008 -6.013 20.551", "Ge -6.014 -1.999 21.969", "Ge -10.027 -8.019 23.389", "Ge -4.007 -4.003 24.806", "Ge -4.011 -2.003 26.234", "Ge -10.023 -6.007 27.647", "Ge -1.994 -4.003 29.072", "Ge -8.004 -8.020 30.460", "Ge -2.002 -4.006 17.713", "Ge -8.022 -8.018 19.131", "Ge -8.021 -6.012 20.551", "Ge -2.001 -1.997 21.968", "Ge -6.014 -8.020 23.393", "Ge -8.021 -4.004 24.802", "Ge -8.017 -2.002 26.226", "Ge -6.014 -6.004 27.632", "Ge -6.019 -4.021 29.079", "Ge -4.020 -8.000 30.472", "Ge -6.015 -8.018 17.712", "Ge -8.022 -4.006 19.133", "Ge -8.021 -1.998 20.549", "Ge -6.015 -6.014 21.972", "Ge -6.013 -4.005 23.386", "Ge -4.005 -8.019 24.811", "Ge -4.002 -6.007 26.223", "Ge -6.019 -2.006 27.660", "Ge -10.029 -8.014 29.065", "Ge -4.002 -4.009 30.489", "Ge -10.028 -8.018 17.712", "Ge -4.009 -4.006 19.133", "Ge -4.008 -1.998 20.549", "Ge -10.028 -6.012 21.971", "Ge -2.002 -4.002 23.385", "Ge -8.023 -8.022 24.812", "Ge -8.023 -6.008 26.220", "Ge -1.996 -2.002 27.644", "Ge -6.009 -8.009 29.038", "Ge -8.023 -4.017 30.513", "Ge -8.034 -6.051 31.919", "Ge -1.992 -2.015 33.305", "Ge -2.011 0.002 34.707", "Ge -7.992 -3.668 36.175", "Ge -8.164 -0.377 36.301", "Ge -4.005 -6.008 31.919", "Ge -6.003 -1.899 33.290", "Ge -6.072 -0.025 34.925", "Ge -4.024 -4.022 35.978", "Ge -3.429 -2.050 37.419", "Ge -3.994 -1.988 31.882", "Ge -10.035 -6.097 33.370", "Ge -9.957 -4.063 34.710", "Ge -7.950 -7.972 36.207", "Ge -7.044 -6.281 37.838", "Ge -8.019 -1.973 31.887", "Ge -6.021 -5.994 33.326", "Ge -6.053 -3.903 34.651", "Ge -4.537 -5.991 37.373", "Ni -3.204 -5.627 39.341", "Ni -7.289 -4.038 38.423", "Ni -4.328 -7.911 38.760", "Ni -4.584 -1.475 39.584", "Ge -2.176 -1.241 39.582", "Ge -4.894 -3.820 39.074", "Ge -9.565 -4.264 38.578", "Ge -6.861 -1.760 38.917", "Ni -7.002 -0.674 40.966", "Ni -7.122 -7.166 40.094", "Ni -8.598 -2.871 40.408", "Ni -4.529 -4.414 41.367", "Ge -10.191 -4.484 41.231", "Ge -4.729 -6.772 40.774", "Ge -9.454 -7.114 40.092", "Ge -6.961 -4.830 40.625", "Ni -6.887 -3.663 42.636", "Ni -2.888 -2.164 41.725", "Ni -8.452 -5.973 42.143", "Ni -4.403 -7.430 43.036", "Ge -10.069 -7.528 42.881", "Ge -8.555 -1.749 42.454", "Ge -5.249 -2.107 41.848", "Ge -6.780 -7.850 42.342", "Ni -2.790 -5.189 43.443", "Ge -5.151 -5.120 43.577", "Ni -8.927 -2.122 37.745", "Ni -6.776 -6.695 44.350", "Ni -4.292 -0.951 43.841", "Ni -8.276 -2.455 44.701", "Ge -5.925 -2.504 44.584", "Ge -8.430 -4.795 44.142", "Ge -2.634 -2.848 44.004", "Ni -2.655 -1.679 46.018", "Ni -6.696 -0.182 45.124", "Ni -4.187 -3.954 45.522", "Ni -8.161 -5.463 46.401", "Ge -5.807 -5.525 46.289", "Ge -8.330 -7.805 45.856", "Ge -1.021 -0.128 45.258", "Ge -10.541 -5.875 45.690", "Ni -2.521 -4.713 47.698", "Ni -6.574 -3.202 46.813", "Ni -4.065 -6.998 47.196", "Ni -4.039 -0.470 48.115", "Ge -1.688 -0.535 47.999", "Ge -4.190 -2.807 47.545", "Ge -8.928 -3.136 46.936", "Ge -6.416 -0.868 47.391", "Ni -10.414 -7.730 49.405", "Ni -6.454 -6.233 48.504", "Ni -7.957 -1.975 48.898", "Ni -3.908 -3.528 49.793", "Ge -9.568 -3.552 49.637", "Ge -4.073 -5.838 49.193", "Ge -8.797 -6.158 48.640", "Ge -6.293 -3.890 49.076", "Ni -6.317 -2.745 51.091", "Ni -2.323 -1.271 50.255", "Ni -7.833 -4.985 50.593", "Ni -3.788 -6.484 51.423", "Ge -9.451 -6.551 51.407", "Ge -7.968 -0.801 50.918", "Ge -4.679 -1.190 50.347", "Ge -6.164 -6.933 50.762", "Ni -6.199 -5.740 52.740", "Ni -2.194 -4.256 51.807", "Ni -7.706 -8.019 52.254", "Ni -7.701 -1.494 53.126", "Ge -5.348 -1.563 53.013", "Ge -7.874 -3.815 52.664", "Ge -4.553 -4.171 52.068", "Ge -1.996 -1.959 52.549", "Ni -2.071 -0.742 54.432", "Ni -10.135 -7.265 53.550", "Ni -3.611 -3.020 53.935", "Ni -7.586 -4.522 54.818", "Ge -5.234 -4.591 54.704", "Ge -7.746 -6.860 54.256", "Ge -4.461 -7.197 53.663", "Ge -9.975 -4.928 54.111"], "doped": ["Ge -8.327 -8.018 7.855", "Ge -7.975 -6.011 9.185", "Ge -1.959 -1.991 10.600", "Ge -6.018 -8.009 12.015", "Ge -8.023 -3.990 13.433", "Ge -8.015 -1.982 14.853", "Ge -6.008 -5.989 16.272", "Ge -4.314 -8.018 7.856", "Ge -3.962 -6.011 9.185", "Ge -5.972 -1.991 10.600", "Ge -10.031 -8.009 12.015", "Ge -4.010 -3.990 13.433", "Ge -4.002 -1.982 14.852", "Ge -10.021 -5.989 16.272", "Ge -4.315 -4.005 7.856", "Ge -3.962 -1.998 9.185", "Ge -9.985 -6.004 10.600", "Ge -2.005 -3.995 12.015", "Ge -8.023 -8.003 13.434", "Ge -8.015 -5.995 14.852", "Ge -1.995 -1.976 16.273", "Ge -8.328 -4.005 7.855", "Ge -7.975 -1.998 9.185", "Ge -5.972 -6.004 10.600", "Ge -6.018 -3.995 12.015", "Ge -4.010 -8.003 13.434", "Ge -4.002 -5.995 14.852", "Ge -6.008 -1.976 16.273", "H -9.834 -8.018 7.593", "H -7.677 -8.018 6.472", "H -11.690 -8.018 6.472", "H -5.821 -8.017 7.593", "H -5.822 -4.005 7.594", "H -3.665 -4.005 6.472", "H -9.835 -4.005 7.595", "H -7.679 -4.004 6.471", "Ge -6.005 -3.981 17.693", "Ge -3.997 -7.988 19.111", "Ge -3.994 -5.981 20.534", "Ge -6.000 -1.960 21.952", "Ge -10.010 -7.980 23.375", "Ge -3.990 -3.956 24.790", "Ge -3.990 -1.957 26.224", "Ge -10.004 -5.954 27.636", "Ge -1.965 -3.950 29.068", "Ge -7.985 -7.954 30.437", "Ge -1.992 -3.981 17.693", "Ge -8.011 -7.988 19.112", "Ge -8.007 -5.980 20.534", "Ge -1.986 -1.958 21.952", "Ge -5.997 -7.981 23.379", "Ge -8.004 -3.960 24.789", "Ge -7.997 -1.957 26.214", "Ge -5.992 -5.950 27.621", "Ge -5.995 -3.967 29.073", "Ge -4.000 -7.948 30.471", "Ge -6.005 -7.993 17.692", "Ge -8.010 -3.976 19.114", "Ge -8.007 -1.965 20.531", "Ge -6.000 -5.977 21.956", "Ge -5.998 -3.965 23.370", "Ge -3.987 -7.973 24.799", "Ge -3.983 -5.956 26.210", "Ge -5.998 -1.955 27.650", "Ge -10.013 -7.959 29.052", "Ge -3.975 -3.954 30.479", "Ge -10.018 -7.993 17.691", "Ge -3.997 -3.976 19.114", "Ge -3.994 -1.965 20.532", "Ge -10.013 -5.975 21.955", "Ge -1.985 -3.962 23.369", "Ge -8.004 -7.978 24.800", "Ge -8.003 -5.963 26.209", "Ge -1.974 -1.952 27.635", "Ge -5.984 -7.954 29.026", "Ge -7.994 -3.956 30.518", "Ge -8.006 -5.998 31.915", "Ge -1.995 -1.951 33.300", "Ge -1.922 0.065 34.712", "Ge -7.996 -3.471 36.111", "Ge -8.095 -0.475 36.288", "Ge -3.977 -5.951 31.914", "Ge -5.948 -1.831 33.286", "Ge -6.021 0.047 34.932", "Ge -4.042 -3.994 36.006", "Ge -3.372 -2.045 37.488", "Ge -3.969 -1.919 31.850", "Ge -10.007 -6.029 33.366", "Ge -9.971 -3.995 34.706", "Ge -7.851 -7.986 36.217", "S -6.931 -6.308 37.832", "Ge -7.993 -1.912 31.905", "Ge -5.992 -5.931 33.324", "Ge -6.043 -3.836 34.643", "Ge -4.474 -6.043 37.403", "Ni -3.210 -5.650 39.349", "Ni -7.275 -4.164 38.334", "Ni -4.055 -7.974 38.729", "Ni -4.538 -1.501 39.592", "Ge -2.114 -1.230 39.644", "Ge -4.870 -3.837 39.082", "Ge -9.572 -4.275 38.614", "Ge -6.797 -1.911 38.951", "Ni -6.992 -0.770 40.987", "Ni -7.116 -7.146 40.016", "Ni -8.575 -2.923 40.418", "Ni -4.539 -4.477 41.377", "Ge -10.197 -4.517 41.252", "Ge -4.714 -6.853 40.746", "Ge -9.486 -7.190 40.091", "Ge -6.951 -4.823 40.634", "Ni -6.887 -3.675 42.640", "Ni -2.875 -2.203 41.750", "Ni -8.451 -6.001 42.107", "Ni -4.419 -7.465 43.020", "Ge -10.076 -7.556 42.868", "Ge -8.567 -1.787 42.471", "Ge -5.219 -2.151 41.858", "Ge -6.802 -7.867 42.296", "Ni -2.810 -5.230 43.451", "Ge -5.164 -5.153 43.591", "Ni -8.916 -2.148 37.819", "Ni -6.775 -6.735 44.332", "Ni -4.286 -0.976 43.829", "Ni -8.268 -2.488 44.707", "Ge -5.914 -2.528 44.595", "Ge -8.430 -4.832 44.123", "Ge -2.629 -2.889 44.016", "Ni -2.649 -1.708 46.017", "Ni -6.692 -0.207 45.116", "Ni -4.182 -3.991 45.525", "Ni -8.164 -5.487 46.392", "Ge -5.811 -5.558 46.284", "Ge -8.324 -7.833 45.848", "Ge -1.019 -0.157 45.252", "Ge -10.541 -5.908 45.696", "Ni -2.517 -4.733 47.696", "Ni -6.570 -3.233 46.813", "Ni -4.066 -7.029 47.198", "Ni -4.038 -0.490 48.113", "Ge -1.692 -0.555 47.998", "Ge -4.188 -2.830 47.545", "Ge -8.922 -3.160 46.938", "Ge -6.410 -0.892 47.387", "Ni -10.412 -7.750 49.405", "Ni -6.457 -6.248 48.500", "Ni -7.959 -1.987 48.897", "Ni -3.906 -3.545 49.794", "Ge -9.568 -3.567 49.634", "Ge -4.073 -5.855 49.188", "Ge -8.796 -6.177 48.638", "Ge -6.289 -3.905 49.079", "Ni -6.316 -2.751 51.090", "Ni -2.318 -1.286 50.254", "Ni -7.831 -4.994 50.594", "Ni -3.786 -6.491 51.418", "Ge -9.450 -6.559 51.403", "Ge -7.968 -0.809 50.918", "Ge -4.673 -1.202 50.348", "Ge -6.161 -6.940 50.761", "Ni -6.199 -5.740 52.740", "Ni -2.193 -4.263 51.806", "Ni -7.704 -8.021 52.253", "Ni -7.701 -1.494 53.126", "Ge -5.348 -1.563 53.013", "Ge -7.874 -3.817 52.663", "Ge -4.550 -4.176 52.069", "Ge -1.994 -1.963 52.552", "Ni -2.071 -0.742 54.432", "Ni -10.135 -7.265 53.550", "Ni -3.611 -3.020 53.936", "Ni -7.586 -4.522 54.818", "Ge -5.234 -4.591 54.704", "Ge -7.746 -6.860 54.256", "Ge -4.461 -7.197 53.663", "Ge -9.975 -4.928 54.112"]}, "notes_on_the_results": {"warnings": ["In r²SCAN a site in the second atomic layer of NiGe is only 0.05 eV over the interface's lowest and gives a shift of +0.00 eV, so the shift hangs on which is taken.", "In r²SCAN the Fermi level of the clean cell lies at or past a band edge of Ge. Carriers then limit the shift, which depends on the method's gap and the slab's thickness.", "In r²SCAN a site about halfway to the interior of Ge differs from the like site there by −0.11 eV, so that reference depends on its depth or its neighbours."]}, "run_times": ["r²SCAN relaxation in our DFT code, 39 runs (176 to 177 atoms): 619 to 2,340 s each on 16 vCPUs (AMD EPYC).", "search of the dopant's sites with the learned potential PET-MAD (176 atoms): 600 s on 16 vCPUs (Intel Xeon).", "r²SCAN single point in our DFT code, 14 runs (2 to 176 atoms): 5 to 215 s each on 16 vCPUs (AMD EPYC).", "r²SCAN single point in our DFT code, 19 runs (176 to 352 atoms): 274 to 1,041 s each on 32 vCPUs (AMD EPYC).", "HSE06 single point in our DFT code, 12 runs (176 atoms): 419 to 719 s each on 32 vCPUs (AMD EPYC).", "r²SCAN relaxation in our DFT code, 4 runs (352 atoms): 470 to 977 s each on 60 vCPUs (Intel Xeon).", "r²SCAN band edges of a bulk crystal in our DFT code, 2 runs (2 atoms): 6 to 7 s each on 16 vCPUs (AMD EPYC).", "HSE06 band edges of a bulk crystal in our DFT code (2 atoms): 9 s on 16 vCPUs (AMD EPYC)."]}